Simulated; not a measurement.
{"formula": "C7H5NOS", "space_group": "P-1", "property": "electric field gradients and quadrupole couplings", "method": {"name": "r²SCAN+rVV10", "program": "dft", "known_error": "In our tests on 74 crystals, 83 quadrupole couplings of various elements lay typically 10% from the measured ones, and within 25% four times in five, though small ones can be far off."}, "notes": ["The gradients are for atoms at rest. Vzz is the tensor's principal value of largest size. A coupling is the size of eQVzz/h, for the isotope's tabulated quadrupole moment Q (Stone, IAEA, INDC(NDS)-0833, 2021). A site's number counts its element's sites in the structure's order.", "Our tests had no ²H, and no ¹⁴N in a molecule. Where water or a CH₃, NH₃ or NH₄ group turns, a measured coupling is an average, and can be far smaller.", "The remaining notes are on the crystal's structure and ground state.", "In a crystal of molecules, the gap in r²SCAN+rVV10 was typically 35 to 45% narrower than by G₀W₀ in our tests."], "caution": "Some of these results are doubtful; see the notes after them.", "structure": {"cell": {"a": 6.853, "b": 7.898, "c": 11.899, "alpha": 100.39, "beta": 93.13, "gamma": 96.92}, "sites": [["C", "2i", 0.0133, 0.0059, 0.1783], ["C", "2i", 0.0256, 0.7278, 0.0549], ["C", "2i", 0.0729, 0.1298, 0.9093], ["C", "2i", 0.1976, 0.0013, 0.2326], ["C", "2i", 0.2087, 0.7221, 0.1081], ["C", "2i", 0.2078, 0.3204, 0.6959], ["C", "2i", 0.2373, 0.5204, 0.4123], ["C", "2i", 0.2663, 0.1017, 0.9533], ["C", "2i", 0.2749, 0.231, 0.5976], ["C", "2i", 0.293, 0.8582, 0.1966], ["C", "2i", 0.3265, 0.4607, 0.7669], ["C", "2i", 0.423, 0.5645, 0.3644], ["C", "2i", 0.4637, 0.288, 0.5697], ["C", "2i", 0.4902, 0.4786, 0.2639], ["H", "2i", 0.0429, 0.3735, 0.0147], ["H", "2i", 0.0607, 0.2807, 0.7187], ["H", "2i", 0.0976, 0.6355, 0.5551], ["H", "2i", 0.1837, 0.1213, 0.5442], ["H", "2i", 0.2639, 0.1081, 0.2992], ["H", "2i", 0.2899, 0.6139, 0.0816], ["H", "2i", 0.2723, 0.522, 0.8459], ["H", "2i", 0.3979, 0.3691, 0.2105], ["H", "2i", 0.4373, 0.8522, 0.2367], ["H", "2i", 0.4321, 0.8912, 0.9197], ["O", "2i", 0.1119, 0.3909, 0.3772], ["O", "2i", 0.3773, 0.1989, 0.0312], ["N", "2i", 0.219, 0.6429, 0.506], ["N", "2i", 0.3114, 0.9489, 0.8946], ["S", "2i", 0.1369, 0.8324, 0.7948], ["S", "2i", 0.4107, 0.8038, 0.5435]], "relaxed_in": "r²SCAN+rVV10", "starting_structure": "a measured one from the Crystallography Open Database"}, "values": {"sites": {"C1": {"Vzz_1e21_V_per_m2": -2.67, "asymmetry": 0.31}, "C2": {"Vzz_1e21_V_per_m2": 3.04, "asymmetry": 0.18}, "C3": {"Vzz_1e21_V_per_m2": 1.69, "asymmetry": 0.4}, "C4": {"Vzz_1e21_V_per_m2": 2.46, "asymmetry": 0.35}, "C5": {"Vzz_1e21_V_per_m2": 2.76, "asymmetry": 0.08}, "C6": {"Vzz_1e21_V_per_m2": 3.37, "asymmetry": 0.03}, "C7": {"Vzz_1e21_V_per_m2": 2.65, "asymmetry": 0.91}, "C8": {"Vzz_1e21_V_per_m2": 2.64, "asymmetry": 0.87}, "C9": {"Vzz_1e21_V_per_m2": 2.22, "asymmetry": 0.38}, "C10": {"Vzz_1e21_V_per_m2": 3.25, "asymmetry": 0.01}, "C11": {"Vzz_1e21_V_per_m2": 2.77, "asymmetry": 0.11}, "C12": {"Vzz_1e21_V_per_m2": 1.64, "asymmetry": 0.49}, "C13": {"Vzz_1e21_V_per_m2": -2.65, "asymmetry": 0.25}, "C14": {"Vzz_1e21_V_per_m2": 3.36, "asymmetry": 0.21}, "H1": {"Vzz_1e21_V_per_m2": 2.88, "asymmetry": 0.05, "isotope": "2H", "quadrupole_coupling_size_MHz": 0.199, "highest_NQR_line_MHz": 0.152}, "H2": {"Vzz_1e21_V_per_m2": 2.86, "asymmetry": 0.05, "isotope": "2H", "quadrupole_coupling_size_MHz": 0.198, "highest_NQR_line_MHz": 0.151}, "H3": {"Vzz_1e21_V_per_m2": 2.34, "asymmetry": 0.24, "isotope": "2H", "quadrupole_coupling_size_MHz": 0.161, "highest_NQR_line_MHz": 0.131}, "H4": {"Vzz_1e21_V_per_m2": 2.91, "asymmetry": 0.08, "isotope": "2H", "quadrupole_coupling_size_MHz": 0.201, "highest_NQR_line_MHz": 0.155}, "H5": {"Vzz_1e21_V_per_m2": 2.85, "asymmetry": 0.06, "isotope": "2H", "quadrupole_coupling_size_MHz": 0.197, "highest_NQR_line_MHz": 0.15}, "H6": {"Vzz_1e21_V_per_m2": 2.85, "asymmetry": 0.07, "isotope": "2H", "quadrupole_coupling_size_MHz": 0.197, "highest_NQR_line_MHz": 0.151}, "H7": {"Vzz_1e21_V_per_m2": 2.89, "asymmetry": 0.06, "isotope": "2H", "quadrupole_coupling_size_MHz": 0.2, "highest_NQR_line_MHz": 0.153}, "H8": {"Vzz_1e21_V_per_m2": 2.76, "asymmetry": 0.04, "isotope": "2H", "quadrupole_coupling_size_MHz": 0.191, "highest_NQR_line_MHz": 0.145}, "H9": {"Vzz_1e21_V_per_m2": 2.86, "asymmetry": 0.05, "isotope": "2H", "quadrupole_coupling_size_MHz": 0.198, "highest_NQR_line_MHz": 0.151}, "H10": {"Vzz_1e21_V_per_m2": 2.27, "asymmetry": 0.26, "isotope": "2H", "quadrupole_coupling_size_MHz": 0.157, "highest_NQR_line_MHz": 0.128}, "O1": {"Vzz_1e21_V_per_m2": -11.6, "asymmetry": 0.91, "isotope": "17O", "quadrupole_coupling_size_MHz": 7.17, "highest_NQR_line_MHz": 1.93}, "O2": {"Vzz_1e21_V_per_m2": -11.7, "asymmetry": 0.85, "isotope": "17O", "quadrupole_coupling_size_MHz": 7.23, "highest_NQR_line_MHz": 1.96}, "N1": {"Vzz_1e21_V_per_m2": -7.73, "asymmetry": 0.81, "Vzz_axis": "at 89° to the line to its nearest atom, an H", "isotope": "14N", "quadrupole_coupling_size_MHz": 3.82, "highest_NQR_line_MHz": 3.64}, "N2": {"Vzz_1e21_V_per_m2": -7.44, "asymmetry": 0.77, "Vzz_axis": "at 86° to the line to its nearest atom, an H", "isotope": "14N", "quadrupole_coupling_size_MHz": 3.68, "highest_NQR_line_MHz": 3.47}, "S1": {"Vzz_1e21_V_per_m2": 26.1, "asymmetry": 0.94, "isotope": "33S", "quadrupole_coupling_size_MHz": 43.8, "highest_NQR_line_MHz": 25.0}, "S2": {"Vzz_1e21_V_per_m2": 26.0, "asymmetry": 0.98, "isotope": "33S", "quadrupole_coupling_size_MHz": 43.6, "highest_NQR_line_MHz": 25.1}}}, "ground_state": {"method": "r²SCAN+rVV10", "program": "dft", "energy_above_hull_meV_per_atom": 216, "magnetic_order": "none"}, "notes_on_the_results": {"notes": ["By Löwdin's projections, N1's p orbital along the axis of Vzz holds 1.62 electrons, and the two across it 1.24 each on average; N2's p orbital along the axis of Vzz holds 1.61 electrons, and the two across it 1.25 each on average. These counts move charge from anions to cations, so they compare only between sites with like neighbours, and to about 0.03 electron. In our tests such counts followed large changes of a gradient, but not always those of about 10%.", "Where the asymmetry is near 1, Vzz's sign and axis say little."]}, "run_times": {"this_property": ["r²SCAN+rVV10 single point with electric field gradients (60 atoms, 72 k-points): 28 s on 16 vCPUs (Intel Xeon).", "r²SCAN+rVV10 single point (60 atoms, 72 k-points): 24 s on 16 vCPUs (AMD EPYC).", "Together these used 14 vCPU-minutes."]}}